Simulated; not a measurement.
{"formula": "BaAg2SiSe4", "space_group": "I-42m", "property": "surface energy and band edges", "of": {"face": "(0 0 1)", "termination": "half a plane of Ag, with 2 Se at 0.79 Å beneath it as cut"}, "method": {"name": "r²SCAN+rVV10 on a slab, with HSE06 for the band edges that are marked so", "program": "our DFT code", "known_error": "In our tests on ten faces, ionisation energies were on average 0.4 eV off in HSE06 and 0.8 in r²SCAN, and up to 1.1 and 1.7 too low (MgO), and seven faces' affinities 0.3 and 0.4 eV off on average, and up to 0.9 and 1.2; the surface energy is untested."}, "notes": ["The cut leaves half of one plane on each side, and a face that ends in a whole plane can have very different values.", "The cut breaks 8.0 Ag–Se (2.69 Å) and 8.0 Ba–Se (3.41 Å) bonds per nm², for the two new faces together.", "The slab is bare and stoichiometric. A learned potential (PET-OMat) chose its cut and starting positions, from which r²SCAN+rVV10 relaxed it, with its middle held. A reconstruction may have been missed.", "The remaining notes are on the crystal's structure and ground state.", "r²SCAN+rVV10 puts Cu's and Ag's filled d levels too high, so such a compound's gap is typically 0.6 to 1.1 eV too narrow, and can close."], "structure": {"cell": {"a": 7.073, "c": 8.221}, "sites": [["Ag", "4d", 0, 0.5, 0.25], ["Ba", "2a", 0, 0, 0], ["Si", "2b", 0, 0, 0.5], ["Se", "8i", 0.1887, 0.1887, 0.3458]], "relaxed_in": "r²SCAN+rVV10", "starting_structure": "a calculated one from the Open Quantum Materials Database", "slab": {"atoms": 40, "thickness_A": 20.6, "surface_cell": {"a": 7.07, "b": 7.07, "gamma": 90.0}}}, "values": {"surface_energy_J_per_m2": 0.46, "ionisation_energy_eV": 4.71, "electron_affinity_eV": 4.04, "ionisation_energy_hse06_eV": 5.03, "electron_affinity_hse06_eV": 3.83, "gap_at_face_eV": 0.67, "tensile_surface_stress_averaged_over_directions_N_per_m": 0.8, "outer_atoms_move_out_from_slab_middle_A": {"Ag": -0.94}}, "ground_state": {"method": "r²SCAN+rVV10", "program": "our DFT code", "energy_above_hull_meV_per_atom": 0, "magnetic_order": "none"}, "repeats": [{"of": "a slab", "report": ["VASP repeated this slab, with its atoms where our DFT code left them. Its figures, with our DFT code's in brackets, are: surface energy 0.45 J/m² (0.46 J/m²); surface stress 0.9 N/m (0.8 N/m); ionisation energy 4.71 eV (4.71 eV); electron affinity 4.05 eV (4.04 eV).", "Its runs were for 2 slabs together."]}], "notes_on_the_results": {"notes": ["Relaxing forms new Ag–Ag bonds of 3.01 Å."]}, "run_times": {"this_property": ["The learned potential PET-OMat, first guess at the structure, which DFT may not use (8 atoms): 10 s on 4 vCPUs (AMD EPYC).", "The learned potential PET-OMat, screening and relaxations of candidate slabs, 3 runs (at most 128 atoms): from 42 s (1 face) to 7.0 min (13 faces) on 16 vCPUs (AMD EPYC), summing to 9.1 min.", "Our DFT code, r²SCAN+rVV10 relaxation in a fixed cell, 6 runs (cell with vacuum): from 28 s (24 atoms, 12 k-points, 5 steps) to 3.1 min (64 atoms, 12 k-points, 6 steps) on 16 vCPUs (AMD EPYC), summing to 8.1 min.", "Our DFT code, r²SCAN+rVV10 single point, 7 runs (cell with vacuum): from 19 s (24 atoms, 16 k-points) to 76 s (64 atoms, 12 k-points) on 16 vCPUs (AMD EPYC), summing to 5.0 min.", "Our DFT code, r²SCAN+rVV10 single point, 5 runs: from 24 s (8 atoms, 144 k-points) to 57 s (16 atoms, 84 k-points) on 4 vCPUs (AMD EPYC), summing to 3.3 min.", "Our DFT code, r²SCAN+rVV10 single point with band energies, 3 runs (cell with vacuum): from 68 s (40 atoms, 16 k-points, bands at 16 k-points) to 2.8 min (64 atoms, 12 k-points, bands at 14 k-points) on 16 vCPUs (AMD EPYC), summing to 5.0 min.", "Our DFT code, r²SCAN+rVV10 single point with band energies (8 atoms, 5×5×5 k-mesh, bands at 1 k-point): 11 s on 4 vCPUs (AMD EPYC).", "Our DFT code, HSE06 single point with band energies (8 atoms, 5×5×5 k-mesh, bands at 1 k-point): 39 s on 16 vCPUs (AMD EPYC).", "Our DFT code, HSE06 single point, 2 runs (24 atoms, cell with vacuum): 8.1 min (9 k-points) and 12 min (6 k-points) on 16 vCPUs (AMD EPYC).", "Our DFT code, HSE06 single point (48 atoms, 6 k-points, cell with vacuum): 54 min on 32 vCPUs (AMD EPYC).", "Together these used 42 vCPU-hours.", "These runs were for 3 cuts of its faces together."]}}